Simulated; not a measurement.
{"formula": "PbVO2(SeO3)F", "space_group": "Pbca", "property": "relaxed structure and ground state", "method": {"name": "vdW-DF-cx", "program": "VASP 6.6.1", "in_general": "The crystal is relaxed with density functional theory in VASP, a plane-wave PAW code, using vdW-DF-cx, a nonlocal van der Waals functional, with spin. DFT starts from a learned potential's guess (PET-MAD or PET-OMat) where that lies near the starting structure, and from the starting structure too where the guess goes far. A few collinear magnetic orders are tried wherever a moment survives, and the relaxation keeps the starting symmetry unless such an order lowers it. All this is at 0 K, for perfectly ordered crystals, without zero-point energy, spin–orbit coupling or a Hubbard U. VASP gives the energies, forces and stresses, and our own optimiser moves the atoms and the cell, with the stress corrected for the finite cutoff.", "caveats": ["Spin–orbit coupling, which is left out, may narrow this gap. In our tests on 186 insulators with lead, pooled over methods from PBE and r²SCAN to hybrids and G₀W₀, it took 0.3 eV off the gap in the median, and up to 1.4."]}, "values": {"volume_Å3_per_atom": 14.31, "density_g_per_cm3": 5.62, "formation_energy_eV_per_atom": -1.77, "band_gap_eV": 2.67, "least_direct_gap_eV": 2.68, "magnetic_order": "none"}, "structure": {"cell": {"a": 8.14, "b": 12.912, "c": 9.8}, "sites": [["Pb", "8c", 0.1448, 0.1766, 0.2387], ["V", "8c", 0.0823, 0.5965, 0.9496], ["Se", "8c", 0.1708, 0.5893, 0.5537], ["O", "8c", 0.0452, 0.0178, 0.3736], ["O", "8c", 0.13, 0.6073, 0.3862], ["O", "8c", 0.1375, 0.1534, 0.5679], ["O", "8c", 0.1792, 0.6664, 0.8365], ["O", "8c", 0.2311, 0.0424, 0.0568], ["F", "8c", 0.0972, 0.7053, 0.0982]], "relaxed_in": "vdW-DF-cx", "starting_structure": "a measured one from the Crystallography Open Database", "before_relaxation": {"space_group": "Pbca", "cell": {"a": 8.147, "b": 13.026, "c": 9.812}, "sites": [["Pb", "8c", 0.142, 0.1733, 0.2343], ["V", "8c", 0.0827, 0.5972, 0.9502], ["Se", "8c", 0.1724, 0.5891, 0.55], ["O", "8c", 0.0449, 0.0155, 0.3717], ["O", "8c", 0.1336, 0.6076, 0.3845], ["O", "8c", 0.1411, 0.152, 0.5681], ["O", "8c", 0.1766, 0.6664, 0.8364], ["O", "8c", 0.2279, 0.04, 0.054], ["F", "8c", 0.0977, 0.7014, 0.0997]]}}, "measured": ["Measured at an unlisted temperature: a = 8.147 Å, b = 13.026 Å and c = 9.812 Å (Cao et al., Inorganic Chemistry, 2014; COD 4340647). The relaxed volume is 1.1% smaller. In the measured cell, the relaxed fractional coordinates put every atom within 0.07 Å of its measured place."], "notes_on_the_results": {"notes": ["Relaxed PbVO₂(SeO₃)F: space group Pbca, 72 atoms in the primitive cell, 14.31 Å³ per atom, 5.62 g/cm³", "Neighbours: Pb has 6 O at 2.50 to 2.76 Å and 2 F at 2.54 and 2.56 Å [1 more O at 3.24 Å]. V has 5 O (2 at 1.63 to 1.68, 2 at 1.94 to 1.97 and 1 at 2.26 Å, the nearest two 106° apart) and 1 F at 2.03 Å [VO₅F octahedron, uneven bonds, angles 78 to 106°]. Se has 3 O (1 at 1.69 and 2 at 1.77 Å) [SeO₃ trigonal pyramid]. O1 has 2 V at 1.68 and 2.26 Å (98° apart) and 1 Pb at 2.57 Å. O2 has 1 Se at 1.69 Å and 2 Pb at 2.50 and 2.70 Å. O3 and O5 have 1 Se at 1.77 Å, 1 V at 1.94 to 1.97 Å (Se–O–V 123 to 129°) and 1 Pb at 2.58 to 2.76 Å. O4 has 1 V at 1.63 Å and 1 Pb at 2.66 Å (V–O–Pb 158°). F has 1 V at 2.03 Å and 2 Pb at 2.54 and 2.56 Å. The shortest V–V distance is 3.00 Å and Pb–V 3.72 Å.", "Formation energy: −1.770 eV per atom, from fcc Pb (space group Fm-3m), bcc V (space group Im-3m), trigonal Se (space group P3_121), O₂ molecules and F₂ molecules.", "Magnetism: no moments survive from a start with parallel spins.", "Band gap (vdW-DF-cx): 2.67 eV, indirect, from Γ to the zone-boundary point k = (0, 0, 0.5). The least direct gap is 2.68 eV, at Γ. Spin–orbit coupling, which is left out, may narrow this gap. In our tests on 186 insulators with lead, pooled over methods from PBE and r²SCAN to hybrids and G₀W₀, it took 0.3 eV off the gap in the median, and up to 1.4. Here k is in the reciprocal axes of the conventional cell."]}, "run_times": {"this_calculation": ["The learned potential PET-OMat, first guess at the structure, which DFT may not use (72 atoms): 13 s on 4 vCPUs (Intel Xeon).", "VASP, vdW-DF-cx single point (72 atoms, 8 k-points, spin-polarised, light settings): 19 min on 32 vCPUs (Intel Xeon).", "The learned potential PET-OMat, finite-difference Hessian to precondition DFT's relaxation, 2 runs (72 atoms): 16 to 19 s each on 4 vCPUs.", "VASP, vdW-DF-cx relaxation, 2 runs (72 atoms): 41 min (8 k-points, 5 steps) and 55 min (24 k-points, 3 steps) on 32 vCPUs (AMD EPYC).", "VASP, vdW-DF-cx single point with band energies (72 atoms, 12 k-points, bands at 63 k-points): 1.8 h on 32 vCPUs (AMD EPYC).", "Together these used 120 vCPU-hours."]}}